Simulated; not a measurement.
{"formula": "Cs2Rb3KH6", "space_group": "C2/m", "property": "band gap", "method": {"name": "HSE06, without phonons or spin–orbit coupling, but for the values that name the coupling", "program": "dft", "known_error": "In our tests on 150 semiconductors to which it gave 1 to 4 eV, HSE06 missed the measured gap by 0.3 eV on average, and was up to about 1 eV too narrow in ionic ones."}, "notes": ["Coordinates of k are in the reciprocal axes of the conventional cell."], "values": {"band_gap_eV": 3.59, "gap_type": "indirect, but nearly direct", "valence_top_at": "Γ", "conduction_bottom_at": "zone-boundary point k = (0.5, 0.5, 0)", "least_direct_gap_eV": 3.61, "least_direct_gap_at": "zone-boundary point k = (1, 0, 0)", "band_gap_with_spin_orbit_eV": 3.59}, "structure": {"cell": {"a": 18.569, "b": 4.235, "c": 8.548, "beta": 103.29}, "sites": [["Cs", "4i", 0.3324, 0, 0.167], ["Rb", "2a", 0, 0, 0], ["Rb", "4i", 0.3351, 0, 0.6619], ["K", "2c", 0, 0, 0.5], ["H", "4i", 0.1609, 0, 0.0955], ["H", "4i", 0.1618, 0, 0.571], ["H", "4i", 0.4976, 0, 0.7368]], "relaxed_in": "r²SCAN+rVV10", "starting_structure": "a calculated one from the Alexandria database"}, "ground_state": {"method": "r²SCAN+rVV10", "program": "dft", "energy_above_hull_meV_per_atom": 13, "band_gap_eV": 2.92, "magnetic_order": "none"}, "notes_on_the_results": {"notes": ["Spin–orbit coupling doesn't change the gap in r²SCAN on this structure, and so is taken not to change HSE06's."]}, "run_times": {"this_property": ["HSE06 single point with band energies (12 atoms, 36 k-points, bands at 5 k-points): 15 s on 16 vCPUs (Intel Xeon).", "r²SCAN single point, 2 runs (12 atoms): 7 s (36 k-points) and 18 s (135 k-points) on 4 vCPUs (Intel Xeon).", "r²SCAN single point with band energies (12 atoms, 36 k-points, bands at 64 k-points): 11 s on 16 vCPUs (Intel Xeon).", "r²SCAN single point with band energies (12 atoms, 36 k-points, bands at 34 k-points): 11 s on 4 vCPUs (Intel Xeon).", "r²SCAN+SOC single point with band energies (12 atoms, 36 k-points, with a search for the band edges over many further k-points): 11 s on 16 vCPUs (Intel Xeon).", "Together these used 12 vCPU-minutes.", "Of these, the runs added for a study of the band edges with spin–orbit coupling (methods run: r²SCAN, r²SCAN+SOC) used 8.3 vCPU-minutes.", "A calculation may also rest on runs that weren't added for it."]}}